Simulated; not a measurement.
{"formula": "PbSe2", "space_group": "I4/mcm", "property": "dielectric response", "method": {"name": "r²SCAN perturbation theory for the field, and r²SCAN+rVV10 finite displacements for the vibrations, at 0 K", "program": "dft", "known_error": "In our tests against measurements, in r²SCAN, electronic permittivities were typically 5% off (81 crystals)."}, "notes": ["HSE06, or a U, can also open a gap in a crystal that is really a metal, and an insulator's response then doesn't apply to it."], "caution": "The crystal's structure or ground state is in some doubt; see the notes after the results.", "structure": {"cell": {"a": 6.445, "c": 7.728}, "sites": [["Pb", "4a", 0, 0, 0.25], ["Se", "8h", 0.1303, 0.6303, 0]], "relaxed_in": "r²SCAN+rVV10", "starting_structure": "a calculated one from the Materials Project"}, "values": {"static_permittivity": null, "electronic_permittivity": null, "ionic_permittivity": null, "refractive_index": null, "principal_refractive_indices": null, "birefringence": null, "reflectance_below_the_gap": null, "electronic_polarisability_Å3_per_formula_unit": null, "static_permittivity_tensor": null, "electronic_permittivity_tensor": null, "born_charges_e": null, "infrared_active_frequencies_cm-1": null, "permittivity_that_each_adds": null, "other_optical_frequencies_cm-1": null, "highest_polar_longitudinal_frequency_cm-1": null}, "ground_state": {"method": "r²SCAN+rVV10", "program": "dft", "energy_above_hull_meV_per_atom": 31, "magnetic_order": "none"}, "notes_on_the_results": {"notes": ["No permittivity is given. In r²SCAN+rVV10 the crystal has no gap, so it screens a steady field completely.", "The crystal has no gap in r²SCAN+rVV10, and a separate run found one of 0.13 eV in HSE06. Band gap in HSE06, with spin–orbit coupling: none, or under 0.05 eV, against 0.13 eV without it.", "The remaining notes are on the crystal's structure and ground state.", "The ground state's bands, in r²SCAN+rVV10, touch or overlap only slightly, and that functional can close a real gap."]}}